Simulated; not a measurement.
{"formula": "Hf3ZrO8", "space_group": "P1", "property": "quasiparticle band gap", "method": {"name": "G₀W₀ from r²SCAN, without phonons or spin–orbit coupling, but for the values that name the coupling", "program": "dft", "known_error": "In our tests on 47 oxides of early transition metals, G₀W₀ from r²SCAN was nearly always too wide: by 0.3 eV on average against ten band gaps, and by 1.2 against 37 edges of absorption. With Ti, V or Cr that is probably partly because our basis is incomplete."}, "notes": ["For the gap with spin–orbit coupling, each band edge is moved as the coupling moves it in r²SCAN.", "Excitons absorb light below this gap: by some tens of meV in a covalent semiconductor, by up to several tenths of an eV in an oxide, and by 1 to 4 eV where molecular ions or separate groups, such as NO₂⁻ or VO₄³⁻, hold them.", "The DFT code gives the quasiparticle levels, and our own scripts extrapolate them in plane waves and k-points and interpolate them onto a denser mesh of k-points.", "Coordinates of k are in the reciprocal axes of the conventional cell."], "structure": {"cell": {"a": 5.041, "b": 5.069, "c": 5.256, "alpha": 90.09, "beta": 90.01, "gamma": 90.15}, "sites": [["Hf", "1a", 0, 0, 0], ["Hf", "1a", 0, 0.5007, 0.4353], ["Hf", "1a", 0.5346, 0.5004, 0.9356], ["Zr", "1a", 0.5329, 0.0008, 0.4989], ["O", "1a", 0.1954, 0.1417, 0.3358], ["O", "1a", 0.2008, 0.6429, 0.1035], ["O", "1a", 0.3369, 0.1406, 0.8374], ["O", "1a", 0.3373, 0.6371, 0.6027], ["O", "1a", 0.7301, 0.2514, 0.1981], ["O", "1a", 0.7312, 0.7498, 0.2353], ["O", "1a", 0.8069, 0.2504, 0.7001], ["O", "1a", 0.8076, 0.7491, 0.7367]], "relaxed_in": "r²SCAN", "starting_structure": "an ordered model of a disordered alloy, made by putting other elements into a structure from the Materials Project or the Crystallography Open Database and relaxing it with the learned potential PET-OMat"}, "values": {"band_gap_eV": 6.2, "gap_type": "indirect", "valence_top_at": "Γ", "conduction_bottom_at": "near k = (0.49, −0.36, 0.26)", "least_direct_gap_eV": 6.48, "least_direct_gap_at": "zone-boundary point k = (0.5, 0, 0)", "numerical_error_eV": 0.08, "quasiparticle_weight_at_valence_top": 0.77, "quasiparticle_weight_at_conduction_bottom": 0.82, "gap_between_the_same_states_in_r²SCAN_eV": 4.65, "gap_between_the_same_states_with_bare_exchange_eV": 15.3, "band_gap_with_spin_orbit_eV": 6.17, "least_direct_gap_with_spin_orbit_eV": 6.46}, "ground_state": {"method": "r²SCAN", "program": "dft", "energy_above_hull_meV_per_atom": 20, "band_gap_eV": 4.65, "band_gap_with_spin_orbit_eV": 4.62, "magnetic_order": "none"}, "notes_on_the_results": {"notes": ["On 32 k-points, with the screening and the empty bands cut off at 100 eV, G₀W₀'s gap is an unconverged 5.84 eV. Extrapolating the mesh, from 16 and 32 points, changes that by 0.00 eV. Extrapolating the basis, by runs with harder PAW files and cutoffs of up to 260 eV on a coarser mesh, and by a remainder that is fitted to higher cutoffs in small cells, changes it by +0.36 eV. An edge lies between the mesh's points, where the correction is interpolated. The numerical error is about ±0.08 eV, mostly from the basis."]}, "run_times": {"this_property": ["G₀W₀@r²SCAN quasiparticle energies with their ground state, 5 runs (12 atoms): from 8 s (4 k-points, 374 bands, 100 eV screening cutoff) to 58 s (4 k-points, 1,348 bands, 260 eV screening cutoff) on 4 vCPUs (AMD EPYC), summing to 2.3 min.", "G₀W₀@r²SCAN quasiparticle energies with their ground state (12 atoms, 32 k-points, 374 bands, 100 eV screening cutoff): 29 s on 16 vCPUs (AMD EPYC).", "r²SCAN single point with band energies, 2 runs (12 atoms, 90 k-points): 16 s (bands at 3 k-points) and 18 s (bands at 14 k-points) on 4 vCPUs (AMD EPYC).", "r²SCAN+SOC single point with band energies (12 atoms, 90 k-points, with a search for the band edges over many further k-points): 28 s on 16 vCPUs (AMD EPYC).", "Together these used 27 vCPU-minutes."]}}